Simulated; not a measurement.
{"formula": "Sc5Rh3", "space_group": "Cmmm", "property": "optical response and colour of a metal", "method": {"name": "r²SCAN", "program": "dft", "known_error": "In our tests on 21 metals, its reflectance near 633 nm missed the measured one by 4 percentage points in the median, but by 19 to 28 in copper, TiN and AuAl₂, and in an earlier test by 38 in VN."}, "notes": ["The spectrum is that of independent particles, without local fields or spin–orbit coupling. The free electrons' damping isn't calculated, but taken as 0.1 eV. The transitions between bands are smeared by 0.1 eV, and their lifetimes, which would smooth peaks and dips, are left out.", "A reflectance is a flat surface's at normal incidence, and the colour is that of its mirror reflection in daylight. They and ε are means over polarisations. The film is free-standing and has that mean ε, and the sunlight is AM1.5G. The sphere is far smaller than the wavelength, and a value for a range is a mean over photon energy. The dip is the lowest clear local minimum from 390 to 750 nm, and its place is only rough.", "The lowest plasmon is taken as the first energy at which ε₁ rises through zero with an ε₂ under 2, or under 5 if that zero is sharp. The strongest peak of energy loss can lie far higher. Over 8 eV ε₁ often grazes zero, so the plasmon can be many eV wide, and another zero could have counted. Its energy hasn't been tested against measurement."], "caution": "The crystal's structure or ground state is in some doubt; see the notes after the results.", "values": {"unscreened_plasma_energy_of_free_electrons_eV": 3.08, "least_unscreened_plasma_energy_over_polarisations_eV": 2.4, "polarisation_of_plasmon_and_onset": "along a", "lowest_plasmon_eV": 11.19, "interband_onset_eV": null, "reflectance_percent": {"450 nm": 46, "550 nm": 46, "633 nm": 52, "650 nm": 53}, "permittivity_at_633_nm": {"ε1": -1.8, "ε2": 16}, "dip_in_reflectance": {"wavelength_nm": 500, "reflectance_percent": 43}, "interband_ε2": {"0.5 eV": 60, "0.75 eV": 58, "1 eV": 43, "1.25 eV": 29, "1.5 eV": 24, "2 eV": 16, "3 eV": 14, "5 eV": 9.9}, "plasmonic_quality_−ε1/ε2_at_633_nm": 0.11, "colour_CIELAB": {"L*": 74, "a*": 5, "b*": 1, "C*": 6}, "sunlight_absorbed_by_an_opaque_piece_percent": 44, "daylight_through_a_10_nm_film_percent": 31, "width_of_hyperbolic_range_eV": 0.0, "absorption_of_a_small_sphere_in_water_um2_per_um3": {"400 to 700 nm": 16, "700 to 1350 nm": 5.5}, "mean_interband_ε2_from_800_to_2500_nm": 43}, "structure": {"cell": {"a": 6.826, "b": 9.342, "c": 4.527}, "sites": [["Sc", "2a", 0, 0, 0], ["Sc", "4e", 0.25, 0.25, 0], ["Sc", "4h", 0.2773, 0, 0.5], ["Rh", "2b", 0.5, 0, 0], ["Rh", "4j", 0, 0.2286, 0.5]], "relaxed_in": "r²SCAN", "starting_structure": "a calculated one from the Alexandria database"}, "ground_state": {"method": "r²SCAN", "program": "dft", "energy_above_hull_meV_per_atom": 103, "magnetic_order": "none"}, "notes_on_the_results": {"notes": ["The free electrons' plasma energy is 3.08 eV (3.9 along a, 2.7 along b and 2.4 along c). The plasmon is given for light polarised along a, where the crystal conducts best. That polarisation's ε₁ first rises through zero at 0.52 eV, but with an ε₂ of 63 that is too damped to count as a plasmon. The lowest zero that is sharp, or has little loss, is the plasmon at 11.19 eV.", "Up to 8 eV, the mean ε₂ of the transitions between bands has a local peak of 66 at 0.6 eV. For light polarised along a, the ε₂ of the transitions between bands is already over 1 at 0.3 eV, the lowest energy that is looked at, so no onset is given. A clear window, in which it stays under 1 just above the plasmon, is looked for only where the plasmon lies under 5 eV.", "At 633 nm, depending on the polarisation, it reflects 52% along a, 52% along b and 54% along c, a contrast of 2 points.", "The absorption of a small sphere of it in water has no strong, clear peak between 0.5 and 5 eV, but rises to 54 μm² per μm³ by 5 eV. The sphere's plasmon needs ε₁ near −3.5 and a small ε₂.", "From 2.77 eV to 3.47 eV, ε₁ is negative for one polarisation and positive for another, and that is the widest of several such stretches. But to count as hyperbolic it has to be larger in size than ε₂ in both, and no such range is 0.05 eV wide. Within that stretch it comes nearest at 3.12 eV, where ε is 3.5 + 13i along a, −2.7 + 12i along b and 0.86 + 13i along c.", "The remaining notes are on the crystal's structure and ground state.", "Another structure of this formula, one built by analogy with a form of Lu₅Rh₃, in space group P6_3/mcm, lies 60 meV per atom below the crystal."]}, "run_times": {"this_property": ["r²SCAN single point with independent-particle optics (8 atoms, 420 k-points, 210-point k-mesh for the optics, 137 bands, k·p interpolation between the k-points): 2.0 min on 4 vCPUs (Intel Xeon)."]}}